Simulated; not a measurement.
{"formula": "Mg3ZnO4", "space_group": "Cmmm", "property": "band gap under pressure", "method": {"name": "r²SCAN, from cells of slightly less and more volume with the shape and atoms relaxed, at 0 K", "program": "dft", "known_error": "In our tests of r²SCAN on nine mostly stiff crystals without moments, the gap's dE/d ln V was on average 1.0 eV from the measured one and its dE/dP 7 meV per GPa, though a soft crystal's error per GPa can be many times that."}, "notes": ["The remaining notes are on the crystal's structure and ground state.", "The gap in r²SCAN is typically 20 to 30% too narrow, by our tests."], "values": {"gap_slope_with_pressure_meV_per_GPa": 44.0, "gap_slope_with_log_volume_eV": -7.61, "least_direct_gap_slope_with_log_volume_eV": -7.69, "hydrostatic_bulk_modulus_GPa": 173}, "structure": {"cell": {"a": 5.965, "b": 8.44, "c": 2.987}, "sites": [["Mg", "2a", 0, 0, 0], ["Mg", "4f", 0.25, 0.25, 0.5], ["Zn", "2b", 0.5, 0, 0], ["O", "4h", 0.2452, 0, 0.5], ["O", "4i", 0, 0.2473, 0]], "relaxed_in": "r²SCAN", "starting_structure": "a calculated one from the Alexandria database"}, "ground_state": {"method": "r²SCAN", "program": "dft", "energy_above_hull_meV_per_atom": 24, "band_gap_eV": 4.21, "magnetic_order": "none"}, "notes_on_the_results": {"notes": ["With 2% less and more volume (steps of 0.02 in ln V), and the shape and atoms relaxed, the pressure changes by +3.60 and −3.31 GPa, which is a bulk modulus of 173 GPa. Each 1% of volume changes a by 0.33%, b by 0.33% and c by 0.33%.", "The r²SCAN gap changes by +154 meV when squeezed and by −151 meV when stretched, so dE/d ln V is −7.61 eV and dE/dP is 44.0 meV per GPa.", "The least direct gap changes by +156 meV when squeezed and by −152 meV when stretched, so its dE/d ln V is −7.69 eV and its dE/dP is 44.5 meV per GPa."]}, "run_times": {"this_property": ["r²SCAN relaxation in a fixed cell, 6 runs (8 atoms, 540 k-points): from 4 s to 7 s (both of those: 3 steps) on 16 vCPUs, summing to 34 s.", "r²SCAN single point with band energies, 3 runs (8 atoms, 120 k-points): from 6 s (bands at 73 k-points) to 7 s (bands at 77 k-points) on 4 vCPUs (AMD EPYC), summing to 19 s.", "Together these used 10 vCPU-minutes."]}}